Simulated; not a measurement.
{"formula": "In2SnO5", "space_group": "Cmcm", "property": "point defect", "of": {"defect": "Sn on In's site"}, "method": {"name": "HSE06 supercell at one k-point, with the atoms held where r²SCAN left them after a search in PBEsol, and corrected for its size", "program": "VASP 6.6.1, with our DFT code for the band gap and the permittivities, and pydefect 0.10.1 for the correction"}, "notes": ["Charges from +1 to −1 were calculated, in a supercell of 80 atoms whose images lie 10.5 Å apart. There, at one mean-value k-point, away from Γ, VASP relaxed ten defect structures with PBEsol, and then, with r²SCAN, the best at each charge that the defect held. A relaxation stops, often at its first step in the second functional, once it is predicted to gain under 4 meV more in the first or 8 meV in the second, and that gain is counted. One that runs out of steps may have up to 50 meV left. The size correction (after Kumagai and Oba) uses a static permittivity of 8.4 to 12.8 by axis.", "Only the nearest neighbours are listed, so longer bonds may be left out.", "The remaining notes are on the crystal's structure and ground state.", "The gap of an oxide of Zn, Cd, In or tetravalent Sn in r²SCAN is often half the real one."], "caution": "Some of these results are doubtful; see the notes after them.", "structure": {"cell": {"a": 4.019, "b": 10.726, "c": 10.5}, "sites": [["Sn", "4c", 0, 0.182, 0.25], ["In", "8f", 0, 0.1379, 0.5668], ["O", "4c", 0, 0.7451, 0.25], ["O", "8f", 0, 0.0503, 0.1158], ["O", "8f", 0, 0.2995, 0.0866]], "relaxed_in": "r²SCAN", "starting_structure": "a guess, made by putting other elements into a known structure and scaling its cell"}, "values": {"host_band_gap_eV": 2.92, "stable_charges": [1, 0], "transition_levels": [{"charges": "+1/0", "above_valence_band_eV": 2.89, "below_conduction_band_eV": 0.03, "kind": "shallow donor"}]}, "ground_state": {"method": "r²SCAN", "program": "our DFT code", "energy_above_hull_meV_per_atom": 58, "magnetic_order": "none"}, "notes_on_the_results": {"notes": ["VASP then ran HSE06 on two of the defect's structures and on the perfect cell, with the atoms held. Those are the states that were stable in r²SCAN or might become so, and the hybrid hasn't tested any other charge. The valence-band top is the perfect cell's highest level, moved by r²SCAN's step from its k-point to the true top, and the gap of 2.9 eV is HSE06's by our DFT code. These values leave out spin–orbit coupling, which hardly changes the ground state's gap.", "As the Fermi level rises through the gap, the defect's charge goes from +1 to 0. (+1/0) is shallow: no deeper state of its electron was found, and a hydrogen-like model with a calculated band mass of 0.24 free-electron masses binds it by roughly 0.031 eV. No negative state was found to be stable in the gap.", "Counting from the valence-band top, the study from r²SCAN's energies, in the same gap, has (+1/0) shallow, about 0.031 eV from the conduction-band bottom by a hydrogen-like model.", "At a charge of +1, it has 6 O at 2.03 to 2.24 Å, where In had 6 O at 2.08 to 2.37 Å.", "In HSE06 some of the charge is in a band at a charge of 0, so that state is left out.", "At a charge of −1 the extra electrons spread widely from each of the search's usual starting structures that settled in PBEsol, whose conduction band lies too low. So four distorted starting structures were relaxed again at a k-point where that band lies 1.27 eV higher. None gave a settled structure with those electrons localised in the gap. A DX centre isn't ruled out.", "These further numbers aren't settled. A state at a charge of 0 isn't counted, since some of the charge is in a band. If it is counted, then by HSE06's own states, at +1 and 0, (+1/0) lies 0.49 eV inside the conduction band. The energy of so spread an electron depends on the cell. At its one k-point, the perfect crystal's lowest empty level lies 0.85 eV above the conduction-band bottom, and the electron gains up to 0.12 eV by exchange with itself.", "A shallow level's depth isn't the hybrid's own, since the model takes its mass and permittivity from the study in r²SCAN. HSE06 often makes so wide a gap too narrow, by a few tenths of an eV or, in the widest, by over 2 eV, so levels may lie further from one edge or both than is given, and one just inside the true gap may be missed."], "on_the_method": {"known_error": "This sort of defect wasn't checked systematically, but donors' levels deeper than 0.1 eV were 0.3 eV from measured ones on average, and anion vacancies' 0.5 eV."}}, "run_times": {"this_property": ["Our DFT code, r²SCAN single point (16 atoms, 48 k-points): 8 s on 4 vCPUs (AMD EPYC).", "Our DFT code, HSE06 single point with band energies (16 atoms, 81 k-points, bands at 3 k-points): 2.0 min on 16 vCPUs (AMD EPYC).", "Our DFT code, r²SCAN single point with band energies (16 atoms, 96 k-points, bands at 4 k-points): 9 s on 4 vCPUs (AMD EPYC).", "Our DFT code, r²SCAN DFPT Γ-point phonons, permittivity and Born charges with their ground state (16 atoms, 80 k-points, further k-points of its own for the field's response): 72 s on 16 vCPUs (AMD EPYC).", "pydefect, finite-size charge corrections, 11 runs: 2 to 3 s each on 4 vCPUs (AMD EPYC), summing to 24 s.", "Its runs, timed or not, include those on the perfect crystal, and the semilocal search for the defect's structures."]}}